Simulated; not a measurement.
{"material": "amorphous SiO₂/largely crystalline HfO₂ with an oxide layer of 75% Ta and 25% Sr", "family": "dipole layers between amorphous silica and largely crystalline hafnia", "design": {"dopant": "Ta", "codopant": "Sr", "share": 25}, "added_cations_1e14_per_cm2": {"Sr": 1.81, "Ta": 5.44}, "method": "Learned potentials made this structure. NEP89 quenched the two films, and PET-MAD relaxed them, and then, with every mass set to 25 u, melted the middle of the stack at 5000 K, held it at 3200 K for 4.5 ps, cooled it to 1400 K in 9 ps and then to 100 K, and relaxed it. r²SCAN at 500 eV (PAW, Γ point, dipole correction) then relaxed it for up to 12 steps, towards 0.12 eV/Å. Atoms tagged 0 stayed where the potentials put them, and those tagged 2 moved as one body. The undoped stacks' and crystalline oxides' values were calculated beforehand in the DFT code, with the same PAW files. A threshold shift is the vacuum step of a blank, which is the same stack with a layer of HfO₂, less this stack's.", "check_against_measurements": "This method missed its check: for six elements, differences between mean shifts were 0.32 V off, where 0.25 was allowed and predicting no change gives 0.44. That supports a large change's direction, and not its size. The other quantities are unchecked. Measured with Sr alone, in other stacks: the most negative of five caps of unknown dose (Kirsch et al., Applied Physics Letters, 2008), whose shifts were 0.25 to 0.6 V in size (Sivasubramani et al., VLSI Symposium 2007).", "limits": "There is no silicon channel, gate metal or fixed charge, and the layer was put at the interface by hand. The potentials have no explicit long-range electrostatics. PET-MAD's energies favour large dipoles more than r²SCAN's do, so it probably exaggerates differences between layers. The slab's free faces can set its gap. The melt's height is fixed by an assumed volume for each oxide, which the added thickness mostly repeats.", "note": "This is one small glass. Its step scatters from glass to glass by 0.6 to 1.2 V, depending on the layer, so only the mean of many is a prediction. A state's shares are as the DFT code divides it among the atoms, and another division would give other shares.", "zero_of_the_shifts": "The blank only adds HfO₂ to HfO₂, which should shift nothing, yet its vacuum step lies 0.26 ± 0.05 V from that of the stack with no layer, for an unknown cause. So the zero of these shifts is unsure by about that much, and those from the blank were mostly more negative than the measured ones.", "threshold_shift_of_all_cells_V": {"mean": -0.465, "standard_error": 0.065, "cells": 127, "mean_from_the_stack_with_no_layer": -0.205}, "r2SCAN": {"vacuum_step_hafnia_less_silica_eV": -0.144, "slab_gap_eV": 3.888, "highest_filled_state_shares": {"O": 0.96, "Si": 0.0, "Hf": 0.02, "Ta": 0.01, "Sr": 0.0}, "lowest_empty_state_shares": {"O": 0.35, "Si": 0.02, "Hf": 0.03, "Ta": 0.6, "Sr": 0.0}, "threshold_shift_V": -0.63, "largest_force_left_eV_per_angstrom": 0.061, "dopants": {"Sr": {"effective_coordination_number": 6.56, "oxygen_bond_angstrom": 2.555, "share_of_its_oxygens_on_Si": 0.67, "share_of_its_oxygens_on_Hf": 0.4}, "Ta": {"effective_coordination_number": 4.88, "oxygen_bond_angstrom": 1.928, "share_of_its_oxygens_on_Si": 0.32, "share_of_its_oxygens_on_Hf": 0.57}}, "Si_O_Si_bridges": 41, "oxygens_on_one_Si": 14, "O_O_bonds": 0}, "structure_from_the_learned_potentials": {"cell_angstrom": [10.5, 10.5, 30.0], "elements": "O O O O O O Si O O O O Si O Si O O O O O O Si Si O O O Si O O Si Si O O Si O O O Si Si O O O Si O Si O Si O O O O O Si Si Si O O Si Si O Si O Si O Si O O O Si O O O Si O O O Hf O O O Hf Hf Hf O O O Hf Hf O O O O O O O O O O O Hf O O Hf O Hf O Hf O O Hf Hf O O Hf O O Hf Hf Hf O O O O O Hf Hf Hf O O O O O O Hf O O O Hf Hf O O Hf Hf O O O O O O Ta Ta O O Ta O Ta O O O O O Sr O O Sr O Ta O O Ta", "tags": "1000110101101101010001000110101111010011010010111001100011011011001000101211222212112122121222211111122121122121211221122221211112122112111222121111111111111111111111111", "positions_angstrom": [[9.478, 4.732, 14.386], [0.661, 9.747, 8.377], [6.392, 0.08, 6.112], [7.056, 6.276, 8.002], [9.048, 7.168, 13.36], [8.794, 5.705, 9.981], [3.548, 4.322, 8.624], [7.704, 10.031, 10.793], [1.014, 5.761, 5.754], [2.501, 8.06, 9.26], [0.749, 0.047, 17.162], [2.032, 4.522, 6.053], [6.707, 8.257, 12.992], [7.693, 8.803, 9.849], [0.21, 8.219, 6.259], [8.536, 2.275, 9.736], [8.786, 9.761, 7.102], [3.262, 5.538, 9.756], [6.623, 9.384, 8.527], [3.448, 2.837, 9.271], [7.683, 5.137, 8.933], [5.845, 7.749, 11.745], [4.848, 4.446, 7.655], [6.923, 8.059, 6.177], [3.56, 4.6, 5.401], [9.946, 6.748, 9.602], [5.044, 3.854, 12.362], [0.083, 6.417, 8.166], [1.881, 9.553, 9.411], [8.781, 2.547, 8.127], [6.735, 7.594, 10.409], [2.623, 4.847, 12.431], [2.349, 6.813, 10.358], [2.712, 7.549, 11.782], [0.452, 0.403, 5.999], [1.983, 4.161, 15.135], [10.4, 6.648, 6.556], [6.131, 1.59, 6.68], [0.739, 6.575, 10.551], [6.936, 4.268, 14.445], [1.228, 3.154, 5.604], [2.314, 5.281, 14.002], [7.602, 1.926, 7.239], [0.953, 1.858, 6.565], [1.071, 6.306, 14.005], [5.069, 4.354, 6.048], [9.151, 8.172, 9.468], [4.758, 8.951, 11.578], [6.798, 4.192, 9.942], [2.431, 1.623, 7.175], [10.278, 2.245, 7.619], [7.892, 8.102, 14.058], [7.567, 3.037, 10.87], [3.51, 1.493, 8.367], [5.62, 2.829, 5.728], [5.017, 1.381, 7.833], [8.348, 3.648, 13.807], [2.97, 2.928, 15.66], [8.871, 6.285, 6.069], [4.256, 5.188, 12.636], [1.596, 9.846, 10.996], [7.275, 6.494, 6.41], [8.351, 3.656, 12.178], [9.997, 6.303, 14.36], [2.263, 4.556, 7.665], [8.531, 4.134, 7.995], [6.516, 2.004, 11.511], [10.399, 9.663, 6.932], [6.222, 5.468, 5.656], [3.064, 0.186, 9.176], [0.457, 5.394, 17.236], [7.186, 9.444, 6.991], [5.842, 1.251, 18.84], [4.096, 10.117, 24.586], [5.253, 9.23, 19.381], [9.345, 7.866, 20.386], [9.332, 2.47, 22.585], [7.592, 7.677, 24.541], [7.598, 10.12, 24.589], [5.843, 3.718, 24.169], [7.493, 0.134, 18.618], [7.594, 1.06, 23.064], [1.94, 1.668, 15.622], [7.568, 1.299, 20.899], [4.093, 2.424, 24.536], [0.717, 10.456, 19.266], [4.098, 6.304, 23.063], [9.345, 10.44, 22.775], [3.684, 10.407, 16.945], [4.092, 4.868, 24.594], [10.151, 8.587, 18.435], [2.338, 2.464, 22.584], [0.598, 4.864, 24.599], [9.34, 7.718, 22.583], [5.847, 10.441, 22.772], [6.191, 3.754, 18.704], [7.763, 5.134, 17.152], [9.373, 0.847, 19.152], [2.392, 2.756, 20.474], [0.476, 9.037, 20.77], [0.565, 3.692, 20.753], [5.847, 8.969, 24.161], [5.841, 2.468, 22.581], [4.323, 4.571, 18.401], [7.593, 4.869, 24.598], [9.363, 2.44, 20.478], [5.98, 6.188, 19.08], [0.588, 2.422, 24.539], [9.342, 3.719, 24.173], [5.912, 7.711, 20.398], [5.846, 5.188, 22.779], [4.123, 1.249, 20.874], [7.595, 6.308, 23.069], [1.735, 6.859, 18.755], [3.686, 3.225, 17.075], [2.349, 8.966, 24.162], [0.599, 6.302, 23.066], [5.098, 2.002, 13.075], [2.255, 1.424, 18.982], [2.354, 7.713, 22.577], [7.587, 2.426, 24.542], [4.102, 7.675, 24.534], [9.346, 5.192, 22.786], [2.195, 7.785, 20.478], [4.095, 1.055, 23.061], [0.52, 5.11, 19.296], [0.58, 6.452, 20.945], [6.17, 1.0, 14.455], [0.62, 1.246, 20.95], [0.603, 7.672, 24.533], [9.334, 3.768, 18.878], [2.346, 5.186, 22.776], [9.346, 8.971, 24.166], [8.212, 1.486, 17.005], [7.64, 6.531, 20.934], [0.596, 10.113, 24.592], [5.927, 2.565, 20.44], [4.04, 0.238, 18.965], [4.045, 6.945, 20.868], [2.343, 10.438, 22.773], [0.594, 1.054, 23.066], [2.344, 3.718, 24.169], [1.797, 8.273, 16.297], [5.848, 7.717, 22.577], [3.901, 5.76, 14.175], [6.942, 9.881, 16.83], [9.791, 7.12, 15.74], [8.45, 9.537, 14.564], [6.586, 5.551, 15.838], [7.626, 0.528, 15.487], [3.86, 0.691, 12.178], [2.414, 9.665, 14.033], [0.489, 7.336, 17.24], [8.657, 2.234, 14.518], [2.968, 9.452, 12.277], [2.348, 4.294, 19.041], [2.566, 9.402, 19.4], [4.264, 3.759, 20.382], [7.118, 7.237, 15.236], [7.627, 3.869, 20.733], [5.598, 0.303, 10.236], [7.754, 8.977, 19.904], [5.122, 6.342, 11.934], [10.086, 3.088, 16.502], [9.217, 6.302, 19.059], [7.631, 5.101, 19.26], [4.056, 2.707, 14.536], [4.984, 5.576, 16.704], [2.141, 10.225, 16.005]]}, "structure_after_r2SCAN": {"cell_angstrom": [10.5, 10.5, 30.0], "elements": "O O O O O O Si O O O O Si O Si O O O O O O Si Si O O O Si O O Si Si O O Si O O O Si Si O O O Si O Si O Si O O O O O Si Si Si O O Si Si O Si O Si O Si O O O Si O O O Si O O O Hf O O O Hf Hf Hf O O O Hf Hf O O O O O O O O O O O Hf O O Hf O Hf O Hf O O Hf Hf O O Hf O O Hf Hf Hf O O O O O Hf Hf Hf O O O O O O Hf O O O Hf Hf O O Hf Hf O O O O O O Ta Ta O O Ta O Ta O O O O O Sr O O Sr O Ta O O Ta", "tags": "1000110101101101010001000110101111010011010010111001100011011011001000101211222212112122121222211111122121122121211221122221211112122112111222121111111111111111111111111", "positions_angstrom": [[9.53, 4.33, 14.405], [0.661, 9.747, 8.377], [6.392, 0.08, 6.112], [7.056, 6.276, 8.002], [9.038, 6.733, 13.331], [8.795, 5.695, 9.984], [3.548, 4.322, 8.624], [7.652, 9.939, 10.848], [1.014, 5.761, 5.754], [2.502, 8.054, 9.242], [0.723, -0.209, 17.147], [2.032, 4.522, 6.053], [6.753, 7.957, 12.952], [7.654, 8.753, 9.856], [0.21, 8.219, 6.259], [8.542, 2.221, 9.71], [8.786, 9.761, 7.102], [3.258, 5.533, 9.736], [6.623, 9.384, 8.527], [3.448, 2.837, 9.271], [7.683, 5.137, 8.933], [5.821, 7.593, 11.716], [4.848, 4.446, 7.655], [6.923, 8.059, 6.177], [3.56, 4.6, 5.401], [9.936, 6.742, 9.6], [5.11, 3.74, 12.459], [0.083, 6.417, 8.166], [1.881, 9.547, 9.417], [8.781, 2.547, 8.127], [6.676, 7.527, 10.343], [2.653, 4.633, 12.415], [2.342, 6.798, 10.333], [2.704, 7.473, 11.769], [0.452, 0.403, 5.999], [2.076, 3.857, 15.103], [10.4, 6.648, 6.556], [6.131, 1.59, 6.68], [0.733, 6.567, 10.535], [6.985, 3.746, 14.449], [1.228, 3.154, 5.604], [2.341, 5.017, 14.002], [7.602, 1.926, 7.239], [0.953, 1.858, 6.565], [1.06, 5.988, 14.018], [5.069, 4.354, 6.048], [9.121, 8.154, 9.456], [4.772, 8.836, 11.637], [6.829, 4.159, 9.947], [2.431, 1.623, 7.175], [10.278, 2.245, 7.619], [7.897, 7.681, 14.032], [7.565, 2.952, 10.846], [3.51, 1.493, 8.367], [5.62, 2.829, 5.728], [5.017, 1.381, 7.833], [8.429, 3.251, 13.788], [3.026, 2.624, 15.689], [8.871, 6.285, 6.069], [4.261, 5.048, 12.63], [1.61, 9.801, 11.002], [7.275, 6.494, 6.41], [8.41, 3.432, 12.166], [9.99, 5.911, 14.363], [2.263, 4.556, 7.665], [8.531, 4.134, 7.995], [6.485, 1.924, 11.432], [10.399, 9.663, 6.932], [6.222, 5.468, 5.656], [3.064, 0.186, 9.176], [0.489, 4.979, 17.207], [7.186, 9.444, 6.991], [5.907, 0.74, 18.819], [4.111, 9.65, 24.558], [5.166, 8.706, 19.352], [9.337, 7.442, 20.354], [9.348, 2.004, 22.556], [7.608, 7.21, 24.512], [7.614, 9.653, 24.56], [5.859, 3.251, 24.14], [7.568, -0.32, 18.522], [7.61, 0.593, 23.035], [1.997, 1.364, 15.602], [7.604, 0.839, 20.891], [4.109, 1.957, 24.507], [0.735, 10.058, 19.254], [4.114, 5.838, 23.034], [9.361, 9.974, 22.746], [3.666, 10.013, 16.939], [4.108, 4.401, 24.566], [10.1, 8.243, 18.381], [2.354, 1.997, 22.555], [0.614, 4.397, 24.57], [9.356, 7.251, 22.554], [5.863, 9.974, 22.743], [6.235, 3.287, 18.691], [7.773, 4.727, 17.138], [9.39, 0.463, 19.116], [2.43, 2.348, 20.464], [0.464, 8.598, 20.727], [0.578, 3.252, 20.703], [5.863, 8.502, 24.132], [5.856, 2.001, 22.552], [4.394, 4.194, 18.451], [7.609, 4.402, 24.57], [9.382, 2.018, 20.463], [5.982, 5.727, 19.039], [0.604, 1.955, 24.51], [9.358, 3.252, 24.144], [5.899, 7.241, 20.365], [5.862, 4.722, 22.75], [4.16, 0.789, 20.844], [7.611, 5.841, 23.04], [1.69, 6.51, 18.721], [3.652, 2.87, 17.149], [2.364, 8.499, 24.133], [0.614, 5.835, 23.037], [5.191, 1.858, 13.119], [2.283, 1.031, 18.977], [2.37, 7.246, 22.548], [7.603, 1.959, 24.513], [4.118, 7.208, 24.506], [9.362, 4.725, 22.758], [2.2, 7.362, 20.46], [4.11, 0.588, 23.032], [0.551, 4.696, 19.261], [0.59, 6.019, 20.916], [6.252, 0.658, 14.357], [0.632, 0.804, 20.93], [0.619, 7.206, 24.504], [9.341, 3.367, 18.856], [2.362, 4.719, 22.747], [9.362, 8.504, 24.138], [8.286, 1.047, 16.916], [7.661, 6.058, 20.877], [0.612, 9.646, 24.563], [5.972, 2.076, 20.413], [4.059, -0.21, 18.957], [4.04, 6.454, 20.826], [2.359, 9.971, 22.744], [0.61, 0.587, 23.037], [2.36, 3.251, 24.14], [1.681, 7.966, 16.283], [5.863, 7.25, 22.548], [3.885, 5.618, 14.16], [6.96, 9.478, 16.734], [9.722, 6.702, 15.744], [8.51, 9.097, 14.534], [6.613, 5.092, 15.8], [7.681, 0.118, 15.395], [3.893, 0.592, 12.224], [2.4, 9.455, 14.033], [0.431, 6.947, 17.234], [8.782, 1.811, 14.416], [2.975, 9.359, 12.292], [2.419, 3.982, 19.131], [2.557, 9.008, 19.42], [4.327, 3.291, 20.379], [7.082, 6.789, 15.153], [7.658, 3.415, 20.716], [5.536, 0.204, 10.255], [7.724, 8.521, 19.833], [5.062, 6.196, 11.843], [10.184, 2.614, 16.48], [9.25, 5.911, 18.993], [7.676, 4.647, 19.236], [4.197, 2.45, 14.642], [5.018, 5.095, 16.651], [2.117, 9.902, 16.01]]}, "run_times": ["melt and quench of 2 cells with the learned potential PET-MAD, 64 runs (169 atoms): 2,132 to 3,980 s each on 4 vCPUs (AMD EPYC, Intel Xeon).", "r²SCAN relaxation, 128 runs (169 atoms): 130 to 752 s each on 16 vCPUs (AMD EPYC, Intel Xeon).", "HSE06 single point, 4 runs (169 atoms): 419 to 652 s each on 16 vCPUs (AMD EPYC)."]}